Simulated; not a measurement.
{"series": "The Σ67 (337)[1-10] symmetric tilt boundary in fcc crystals", "what_changes": "the crystal", "about": "These values are gathered from the members' own records, and the series may have further members that aren't given here. A pair of members is compared in the methods that have both. The methods disagree on it if two put it in opposite orders, each by more than any stated margin, and it's otherwise too close to tell if one is within that margin. Signs are counted likewise. A percentage is null where the mean size is within the margin. Agreement between methods doesn't show that they're right.", "quantities": [{"quantity": "the boundary's energy, in J/m²", "methods_and_checks": [{"for": ["Ag", "Al", "Au", "Cu", "Ir", "Rh"], "about": "DFT at 0 K in the DFT code, on the lowest form that a search with potentials found, but for any that was set aside. r²SCAN relaxed it, and PBEsol and RPBE are single points, scaled to their own bulk volumes. The parted faces keep the boundary's repeat, with no larger reconstruction, and may keep part of the boundary. This sort missed its lab check, of clean boundaries in metals. The median of three of our higher-energy boundaries stood for a polycrystal. The energies were measured hot, and ours are at 0 K. Works of separation are unchecked."}, {"for": ["Co", "Ni", "Pd", "Pt"], "about": "DFT at 0 K in the DFT code, on the lowest form that a search with potentials found, but for any that was set aside. The parted faces keep the boundary's repeat, with no larger reconstruction, and may keep part of the boundary. This sort missed its lab check, of clean boundaries in metals. The median of three of our higher-energy boundaries stood for a polycrystal. The energies were measured hot, and ours are at 0 K. Works of separation are unchecked."}], "members": [{"member": "Ag", "note": "Few or none of the search's random starts led straight to this form, so a lower one may well exist. With all its atoms free, the cleaved cell's thin grains or its second boundary changed, and r²SCAN's work of separation was 1.57 J/m². So the half of it around that boundary was held, which can leave the work a few per cent high. The grains are distorted even in their middles (an atom's neighbours lie up to 0.28 Å from their places), so the two boundaries interact. ", "r²SCAN": 0.375, "PBEsol": 0.457, "RPBE": 0.296}, {"member": "Al", "note": "Few or none of the search's random starts led straight to this form, so a lower one may well exist. With all its atoms free, the cleaved cell's thin grains or its second boundary changed, and r²SCAN's work of separation was 1.59 J/m². So the half of it around that boundary was held, which can leave the work a few per cent high. The grains are distorted even in their middles (an atom's neighbours lie up to 0.13 Å from their places), so the two boundaries interact. ", "r²SCAN": 0.483, "PBEsol": 0.39, "RPBE": 0.347}, {"member": "Au", "note": "Few or none of the search's random starts led straight to this form, so a lower one may well exist. A lower candidate was set aside, since its grains had distorted to their middles or its relaxation hadn't ended. With all its atoms free, the cleaved cell's thin grains or its second boundary changed, and r²SCAN's work of separation was 1.66 J/m². So the half of it around that boundary was held, which can leave the work a few per cent high. The grains are distorted even in their middles (an atom's neighbours lie up to 0.17 Å from their places), so the two boundaries interact. ", "r²SCAN": 0.268, "PBEsol": 0.368, "RPBE": 0.226}, {"member": "Co"}, {"member": "Cu", "note": "Few or none of the search's random starts led straight to this form, so a lower one may well exist. A lower candidate was set aside, since its grains had distorted to their middles or its relaxation hadn't ended. With all its atoms free, the cleaved cell's thin grains or its second boundary changed, and r²SCAN's work of separation was 2.73 J/m². So the half of it around that boundary was held, which can leave the work a few per cent high. The grains are distorted even in their middles (an atom's neighbours lie up to 0.23 Å from their places), so the two boundaries interact. ", "r²SCAN": 0.664, "PBEsol": 0.685, "RPBE": 0.536}, {"member": "Ir", "note": "With all its atoms free, the cleaved cell's thin grains or its second boundary changed, and r²SCAN's work of separation was 4.73 J/m². So the half of it around that boundary was held, which can leave the work a few per cent high.", "r²SCAN": 1.388, "PBEsol": 1.526, "RPBE": 1.282}, {"member": "Ni"}, {"member": "Pd"}, {"member": "Pt"}, {"member": "Rh", "note": "Few or none of the search's random starts led straight to this form, so a lower one may well exist. With all its atoms free, the cleaved cell's thin grains or its second boundary changed, and r²SCAN's work of separation was 3.77 J/m². So the half of it around that boundary was held, which can leave the work a few per cent high.", "r²SCAN": 1.164, "PBEsol": 1.287, "RPBE": 1.051}]}, {"quantity": "the work of separation, in J/m²", "methods_and_checks": [{"for": ["Ag", "Al", "Au", "Cu", "Ir", "Rh"], "about": "DFT at 0 K in the DFT code, on the lowest form that a search with potentials found, but for any that was set aside. r²SCAN relaxed it, and PBEsol and RPBE are single points, scaled to their own bulk volumes. The parted faces keep the boundary's repeat, with no larger reconstruction, and may keep part of the boundary. This sort missed its lab check, of clean boundaries in metals. The median of three of our higher-energy boundaries stood for a polycrystal. The energies were measured hot, and ours are at 0 K. Works of separation are unchecked."}, {"for": ["Co", "Ni", "Pd", "Pt"], "about": "DFT at 0 K in the DFT code, on the lowest form that a search with potentials found, but for any that was set aside. The parted faces keep the boundary's repeat, with no larger reconstruction, and may keep part of the boundary. This sort missed its lab check, of clean boundaries in metals. The median of three of our higher-energy boundaries stood for a polycrystal. The energies were measured hot, and ours are at 0 K. Works of separation are unchecked."}], "members": [{"member": "Ag", "note": "Few or none of the search's random starts led straight to this form, so a lower one may well exist. With all its atoms free, the cleaved cell's thin grains or its second boundary changed, and r²SCAN's work of separation was 1.57 J/m². So the half of it around that boundary was held, which can leave the work a few per cent high. The grains are distorted even in their middles (an atom's neighbours lie up to 0.28 Å from their places), so the two boundaries interact. ", "r²SCAN": 1.74, "PBEsol": 1.91, "RPBE": 1.01}, {"member": "Al", "note": "Few or none of the search's random starts led straight to this form, so a lower one may well exist. With all its atoms free, the cleaved cell's thin grains or its second boundary changed, and r²SCAN's work of separation was 1.59 J/m². So the half of it around that boundary was held, which can leave the work a few per cent high. The grains are distorted even in their middles (an atom's neighbours lie up to 0.13 Å from their places), so the two boundaries interact. ", "r²SCAN": 1.7, "PBEsol": 1.85, "RPBE": 1.4}, {"member": "Au", "note": "Few or none of the search's random starts led straight to this form, so a lower one may well exist. A lower candidate was set aside, since its grains had distorted to their middles or its relaxation hadn't ended. With all its atoms free, the cleaved cell's thin grains or its second boundary changed, and r²SCAN's work of separation was 1.66 J/m². So the half of it around that boundary was held, which can leave the work a few per cent high. The grains are distorted even in their middles (an atom's neighbours lie up to 0.17 Å from their places), so the two boundaries interact. ", "r²SCAN": 1.78, "PBEsol": 1.99, "RPBE": 1.03}, {"member": "Co"}, {"member": "Cu", "note": "Few or none of the search's random starts led straight to this form, so a lower one may well exist. A lower candidate was set aside, since its grains had distorted to their middles or its relaxation hadn't ended. With all its atoms free, the cleaved cell's thin grains or its second boundary changed, and r²SCAN's work of separation was 2.73 J/m². So the half of it around that boundary was held, which can leave the work a few per cent high. The grains are distorted even in their middles (an atom's neighbours lie up to 0.23 Å from their places), so the two boundaries interact. ", "r²SCAN": 3.01, "PBEsol": 3.17, "RPBE": 2.12}, {"member": "Ir", "note": "With all its atoms free, the cleaved cell's thin grains or its second boundary changed, and r²SCAN's work of separation was 4.73 J/m². So the half of it around that boundary was held, which can leave the work a few per cent high.", "r²SCAN": 4.79, "PBEsol": 5.05, "RPBE": 3.89}, {"member": "Ni"}, {"member": "Pd"}, {"member": "Pt"}, {"member": "Rh", "note": "Few or none of the search's random starts led straight to this form, so a lower one may well exist. With all its atoms free, the cleaved cell's thin grains or its second boundary changed, and r²SCAN's work of separation was 3.77 J/m². So the half of it around that boundary was held, which can leave the work a few per cent high.", "r²SCAN": 4.16, "PBEsol": 4.49, "RPBE": 3.28}]}, {"quantity": "the excess volume, in Å³/Å²", "methods_and_checks": [{"for": ["Ag", "Al", "Au", "Cu", "Ir", "Rh"], "about": "DFT at 0 K in the DFT code, on the lowest form that a search with potentials found, but for any that was set aside. r²SCAN relaxed it, and PBEsol and RPBE are single points, scaled to their own bulk volumes. The parted faces keep the boundary's repeat, with no larger reconstruction, and may keep part of the boundary. This sort missed its lab check, of clean boundaries in metals. The median of three of our higher-energy boundaries stood for a polycrystal. The energies were measured hot, and ours are at 0 K. Works of separation are unchecked."}, {"for": ["Co", "Ni", "Pd", "Pt"], "about": "DFT at 0 K in the DFT code, on the lowest form that a search with potentials found, but for any that was set aside. The parted faces keep the boundary's repeat, with no larger reconstruction, and may keep part of the boundary. This sort missed its lab check, of clean boundaries in metals. The median of three of our higher-energy boundaries stood for a polycrystal. The energies were measured hot, and ours are at 0 K. Works of separation are unchecked."}], "members": [{"member": "Ag", "note": "Few or none of the search's random starts led straight to this form, so a lower one may well exist. With all its atoms free, the cleaved cell's thin grains or its second boundary changed, and r²SCAN's work of separation was 1.57 J/m². So the half of it around that boundary was held, which can leave the work a few per cent high. The grains are distorted even in their middles (an atom's neighbours lie up to 0.28 Å from their places), so the two boundaries interact. ", "r²SCAN": 0.19}, {"member": "Al", "note": "Few or none of the search's random starts led straight to this form, so a lower one may well exist. With all its atoms free, the cleaved cell's thin grains or its second boundary changed, and r²SCAN's work of separation was 1.59 J/m². So the half of it around that boundary was held, which can leave the work a few per cent high. The grains are distorted even in their middles (an atom's neighbours lie up to 0.13 Å from their places), so the two boundaries interact. ", "r²SCAN": 0.24}, {"member": "Au", "note": "Few or none of the search's random starts led straight to this form, so a lower one may well exist. A lower candidate was set aside, since its grains had distorted to their middles or its relaxation hadn't ended. With all its atoms free, the cleaved cell's thin grains or its second boundary changed, and r²SCAN's work of separation was 1.66 J/m². So the half of it around that boundary was held, which can leave the work a few per cent high. The grains are distorted even in their middles (an atom's neighbours lie up to 0.17 Å from their places), so the two boundaries interact. ", "r²SCAN": 0.21}, {"member": "Co"}, {"member": "Cu", "note": "Few or none of the search's random starts led straight to this form, so a lower one may well exist. A lower candidate was set aside, since its grains had distorted to their middles or its relaxation hadn't ended. With all its atoms free, the cleaved cell's thin grains or its second boundary changed, and r²SCAN's work of separation was 2.73 J/m². So the half of it around that boundary was held, which can leave the work a few per cent high. The grains are distorted even in their middles (an atom's neighbours lie up to 0.23 Å from their places), so the two boundaries interact. ", "r²SCAN": 0.12}, {"member": "Ir", "note": "With all its atoms free, the cleaved cell's thin grains or its second boundary changed, and r²SCAN's work of separation was 4.73 J/m². So the half of it around that boundary was held, which can leave the work a few per cent high.", "r²SCAN": 0.25}, {"member": "Ni"}, {"member": "Pd"}, {"member": "Pt"}, {"member": "Rh", "note": "Few or none of the search's random starts led straight to this form, so a lower one may well exist. With all its atoms free, the cleaved cell's thin grains or its second boundary changed, and r²SCAN's work of separation was 3.77 J/m². So the half of it around that boundary was held, which can leave the work a few per cent high.", "r²SCAN": 0.2}]}]}